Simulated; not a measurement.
{"formula": "SrCa2Zn", "space_group": "Pnma", "property": "electric field gradients and quadrupole couplings", "method": {"name": "r²SCAN", "program": "dft", "known_error": "These runs use the DFT code's usual PAW data, as the ground state did."}, "notes": ["The gradients are for atoms at rest. Vzz is the tensor's principal value of largest size. A coupling is the size of eQVzz/h, for the isotope's tabulated quadrupole moment Q (Stone, IAEA, INDC(NDS)-0833, 2021)."], "caution": "Some of these results are doubtful; see the notes after them.", "values": {"sites": {"Sr": {"Vzz_1e21_V_per_m2": -2.99, "asymmetry": 0.81, "isotope": "87Sr", "quadrupole_coupling_size_MHz": 22.0, "highest_NQR_line_MHz": 3.47}, "Ca": {"Vzz_1e21_V_per_m2": 1.91, "asymmetry": 0.22, "isotope": "43Ca", "quadrupole_coupling_size_MHz": 1.88, "highest_NQR_line_MHz": 0.402}, "Zn": {"Vzz_1e21_V_per_m2": -1.78, "asymmetry": 0.78, "Vzz_axis": "at 57° to its shortest bond (to Ca)", "isotope": "67Zn", "quadrupole_coupling_size_MHz": 5.26, "highest_NQR_line_MHz": 1.44}}}, "structure": {"cell": {"a": 8.222, "b": 10.552, "c": 6.869}, "sites": [["Sr", "4c", 0.032, 0.25, 0.1307], ["Ca", "8d", 0.1723, 0.0636, 0.6575], ["Zn", "4c", 0.3845, 0.25, 0.9179]], "relaxed_in": "r²SCAN", "starting_structure": "a calculated one from the Alexandria database"}, "ground_state": {"method": "r²SCAN", "program": "dft", "energy_above_hull_meV_per_atom": null, "magnetic_order": "antiferromagnetic", "kind_of_order_is_decided_in_this_method": false}, "notes_on_the_results": {"notes": ["At Sr and Ca, a coarser mesh of k-points may change the gradient by up to a quarter, or by 0.04 × 10²¹ V/m² where it is small.", "The gradients are those of the magnetic state, whose order, uneven filling of the orbitals or slight distortion can give a site a gradient or an asymmetry that the structure's symmetry forbids. Where it makes a site's atoms differ, the largest is given. Vzz runs from +1.69 to +1.91 at Ca. An NQR line leaves out the hyperfine field of that order, which would split it.", "Where the asymmetry is near 1, Vzz's sign and axis say little.", "The remaining notes are on the crystal's structure and ground state.", "The magnetic order is undecided, since the lowest states are too close to rank with confidence. DFT often gives a metal weak moments that the real one lacks, so this one's may not be real.", "In its magnetic order, a distortion strains the crystal by up to 0.6% and shifts atoms by up to 0.04 Å, which is averaged out in the structure that is given.", "We don't give the energy above the hull, which is in doubt."]}, "run_times": {"this_property": ["r²SCAN single point with electric field gradients (32 atoms, 96 k-points, spin-polarised): 12 min on 16 vCPUs (Intel Xeon).", "r²SCAN single point with electric field gradients on a coarser k-mesh as a check (32 atoms, 48 k-points, spin-polarised): 3.5 min on 16 vCPUs (Intel Xeon).", "Together these used 4.0 vCPU-hours."]}}